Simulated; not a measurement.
{"formula": "RuSbTe", "space_group": "P2_1/c", "property": "Seebeck coefficient against doping and temperature", "of": {"carriers": "holes"}, "method": {"name": "Boltzmann equation at a constant relaxation time, on r²SCAN's bands with spin–orbit coupling", "program": "The DFT code and BoltzTraP2 26.3.1", "known_error": "In our tests on 18 doped crystals with gaps under 1 eV in r²SCAN, it missed 76 measured coefficients by 24 μV/K in the median, and nine in ten by under 100."}, "notes": ["BoltzTraP2 interpolated the bands from 308 k-points that symmetry leaves distinct, and misses further points near the edges by about 1 meV.", "Each mass is that of one parabolic band with as many holes and the same conductivity or Seebeck coefficient. Those are of the holes alone, and count the undoped crystal's own among them.", "The values without an axis are for grains of all orientations side by side. In so low a symmetry the axes are the conductivity's principal ones, which are found anew at each doping and temperature.", "While one sign of carrier conducts, the coefficient depends on how the relaxation time changes with energy, and not on its length. The second set of values has scattering in proportion to the density of states, which in doped crystals missed measurements by more, nearly always falling short, and sometimes had the wrong sign.", "Doping only moves the Fermi level in the static crystal's bands, which is crude at 10²¹ per cm³. Phonon drag and polarons are left out, and whether the crystal can be so doped or so heated isn't calculated."], "caution": "Some of these results are doubtful; see the notes after them.", "values": {"net_doping_per_cm3": [1e+18, 1e+19, 1e+20, 1e+21], "seebeck_coefficient_microvolt_per_K": {"300 K": [546, 349, 162, 65], "600 K": [574, 446, 255, 120], "900 K": [133, 352, 322, 158]}, "seebeck_coefficient_with_scattering_by_density_of_states_microvolt_per_K": {"300 K": [499, 304, 128, -9], "600 K": [553, 384, 191, 25], "900 K": [293, 363, 240, 64]}, "seebeck_coefficient_by_axis_microvolt_per_K": {"best conducting": {"300 K": [544, 346, 156, 70], "600 K": [562, 431, 239, 129], "900 K": [97, 395, 329, 166]}, "second": {"300 K": [546, 349, 160, 50], "600 K": [592, 448, 258, 103], "900 K": [224, 327, 303, 145]}, "third": {"300 K": [552, 356, 176, 78], "600 K": [565, 469, 279, 129], "900 K": [62, 323, 338, 163]}}, "conductivity_over_relaxation_time_1e18_per_ohm_m_s": {"300 K": [0.027, 0.27, 2.6, 19], "600 K": [0.026, 0.23, 2.2, 18], "900 K": [0.19, 0.28, 1.9, 16]}, "conductivity_over_relaxation_time_by_axis_1e18_per_ohm_m_s": {"best conducting": {"300 K": [0.035, 0.35, 3.3, 22], "600 K": [0.032, 0.28, 2.7, 21], "900 K": [0.22, 0.31, 2.2, 19]}, "second": {"300 K": [0.031, 0.31, 2.9, 20], "600 K": [0.03, 0.27, 2.6, 18], "900 K": [0.2, 0.31, 2.1, 16]}, "third": {"300 K": [0.015, 0.15, 1.5, 16], "600 K": [0.017, 0.15, 1.5, 14], "900 K": [0.15, 0.21, 1.4, 12]}}, "undoped_seebeck_coefficient_microvolt_per_K": {"600 K": 184, "900 K": 92}, "undoped_seebeck_coefficient_with_scattering_by_density_of_states_microvolt_per_K": {"600 K": 434, "900 K": 273}, "undoped_seebeck_coefficient_by_axis_microvolt_per_K": {"best conducting": {"600 K": 178, "900 K": 55}, "second": {"600 K": 290, "900 K": 188}, "third": {"600 K": 46, "900 K": 19}}, "undoped_conductivity_over_relaxation_time_1e18_per_ohm_m_s": {"600 K": 0.011, "900 K": 0.18}, "undoped_conductivity_over_relaxation_time_by_axis_1e18_per_ohm_m_s": {"best conducting": {"600 K": 0.013, "900 K": 0.21}, "second": {"600 K": 0.011, "900 K": 0.19}, "third": {"600 K": 0.008, "900 K": 0.15}}, "undoped_carriers_of_each_sign_per_cm3": {"600 K": 3e+17, "900 K": 5.9e+18}, "fermi_level_below_the_valence_band_top_eV": {"300 K": [-0.1, -0.04, 0.03, 0.2], "600 K": [-0.26, -0.14, -0.01, 0.17], "900 K": [-0.31, -0.25, -0.09, 0.13]}, "conductivity_mass_in_electron_masses": {"300 K": [1.0, 1.0, 1.1, 1.5], "600 K": [1.2, 1.2, 1.3, 1.6], "900 K": [1.5, 1.5, 1.5, 1.8]}, "seebeck_mass_in_electron_masses": {"300 K": [1.5, 1.5, 1.5, 2.2], "600 K": [1.6, 1.6, 1.6, 2.3], "900 K": [1.9, 1.9, 1.9, 2.2]}, "highest_power_factor_over_relaxation_time_1e10_W_per_m_K2_s": {"300 K": 8.2, "600 K": 26, "900 K": 40}, "doping_at_that_power_factor_per_cm3": {"300 K": 1e+21, "600 K": 1e+21, "900 K": 1e+21}, "seebeck_coefficient_at_that_power_factor_microvolt_per_K": {"300 K": 65, "600 K": 120, "900 K": 158}, "with_a_coefficient_of_at_least_100_microvolt_per_K": {"highest_power_factor_over_relaxation_time_1e10_W_per_m_K2_s": {"300 K": 6.7}, "doping_at_that_power_factor_per_cm3": {"300 K": 1e+20}, "seebeck_coefficient_at_that_power_factor_microvolt_per_K": {"300 K": 159}}, "gap_of_these_bands_eV": 0.69}, "structure": {"cell": {"a": 6.648, "b": 6.565, "c": 6.712, "beta": 113.97}, "sites": [["Ru", "4e", 0.2233, 0.0003, 0.2062], ["Sb", "4e", 0.3591, 0.1396, 0.618], ["Te", "4e", 0.1538, 0.635, 0.3201]], "relaxed_in": "r²SCAN", "starting_structure": "a calculated one from the Materials Project"}, "ground_state": {"method": "r²SCAN", "program": "dft", "energy_above_hull_meV_per_atom": 18, "magnetic_order": "none"}, "notes_on_the_results": {"notes": ["The undoped crystal's own electrons and holes change the coefficient by 10 μV/K or more up to 10¹⁸ per cm³ at 600 K and up to 10¹⁹ at 900 K, and the second set's often at heavier doping and lower temperature too. Those values hang on the gap, and on giving electrons and holes the same relaxation time. r²SCAN usually makes a gap too narrow. HSE06 gives these bands a gap of 1.05 eV.", "The bands have a gap of 0.69 eV, against a gap of 0.69 eV without spin–orbit coupling.", "Within 0.3 eV of their top, the valence bands have maxima at a point near k = (0.55, 0, −0.23) (2 valleys), at a point near k = (0.38, 0.5, −0.57) (2 valleys, 0.20 eV lower), at the zone-boundary point k = (0, 0.5, 0.5) (one valley, 0.22 eV lower), at the zone-boundary point k = (0.5, 0, 0) (one valley, 0.24 eV lower) and further off at other points. Here k is in the reciprocal axes of the conventional cell. Valleys with a barrier of under 15 meV between them count as one.", "The undoped values hang on the gap, and the coefficient above all on the assumption that electrons and holes have the same relaxation time. At 300 K the gap is too wide for the sums to give them.", "The highest power factor is sought among the dopings of 10¹⁷ to 10²¹ per cm³ that give the coefficient the carriers' own sign, and leave the Fermi level within 0.5 eV of the gap. At 300, 600 and 900 K it is still rising at one of those limits. At 300 K its coefficient is under 100 μV/K in size, so the carriers' own conduction of heat would leave a poor thermoelectric.", "The remaining notes are on the crystal's structure and ground state.", "The crystal lies 18 meV per atom above another structure of this formula, one from our own calculations in space group P2_1/c too but with its atoms arranged differently.", "Without spin–orbit coupling, a narrow gap in r²SCAN of a compound of Sb, Te, Hg or Tl can be too wide as well as too narrow."]}, "run_times": {"this_property": ["r²SCAN+SOC single point with band energies, 4 runs (12 atoms, 72 k-points): from 20 s (bands at 16 k-points) to 90 s (bands at 142 k-points) on 16 vCPUs (AMD EPYC), summing to 3.6 min.", "BoltzTraP2, band interpolation and Boltzmann transport (12 atoms, 13 bands, 308 irreducible k-points): 7 s on 4 vCPUs (AMD EPYC).", "BoltzTraP2, band interpolation and search for valleys (12 atoms, 13 bands, 308 irreducible k-points): 4 s on 4 vCPUs (AMD EPYC).", "Together these used 58 vCPU-minutes."]}}